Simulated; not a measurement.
{"material": "amorphous Sb₁₀Te₇₅Se₁₅", "nominal_atomic_percent": {"Sb": 10.0, "Se": 15.0, "Te": 75.0}, "how_its_cells_were_made": "A learned potential (a NEP) cooled 6 melts of about 100 atoms (starting temperature 1200 K) at 0.7 to 2.1 K/ps, under 0.3 GPa, and another, PET-MAD, annealed them. VASP, in r²SCAN+rVV10 without spin, then relaxed each glass's atoms and volume at 0 K. The melts were cooled under a load, which was chosen to bring six trial glasses near their measured densities. So fast a quench leaves more disorder than a real glass has, and the composition may really crystallise or unmix.", "cell": "Number 6 of 6. One cell's values scatter about the glass's.", "atoms_in_the_cell": {"Sb": 10, "Se": 15, "Te": 75}, "structure": {"method": "A learned potential's quench, last relaxed in r²SCAN+rVV10 by our DFT code.", "cubic_cell_side_angstrom": 15.188, "positions_angstrom": {"Sb": [[4.95, 0.04, 12.87], [2.21, 5.35, 13.36], [7.21, 12.82, 5.67], [4.5, 9.98, 5.82], [2.98, 4.23, 1.84], [11.1, 6.89, 3.71], [8.57, 0.66, 12.62], [8.45, 9.31, 7.34], [14.72, 3.55, 6.0], [14.64, 6.87, 0.75]], "Se": [[11.52, 5.64, 1.43], [10.33, 14.22, 10.89], [2.43, 3.12, 14.77], [9.32, 2.0, 9.42], [6.52, 1.59, 14.23], [0.33, 2.36, 8.15], [7.25, 10.12, 5.09], [4.29, 12.92, 13.93], [4.25, 8.87, 3.05], [14.39, 7.27, 4.96], [4.62, 12.57, 5.53], [14.57, 4.63, 2.1], [2.11, 6.9, 0.25], [0.46, 10.16, 0.75], [6.92, 14.14, 11.6]], "Te": [[11.85, 3.73, 6.63], [1.56, 10.55, 5.42], [14.11, 5.6, 13.41], [14.63, 8.19, 7.61], [7.91, 11.89, 14.77], [9.33, 1.56, 6.83], [6.74, 0.5, 6.55], [7.86, 12.03, 8.37], [11.86, 2.59, 3.57], [12.12, 4.47, 9.38], [8.69, 8.15, 13.65], [11.96, 7.41, 7.89], [3.8, 14.59, 8.97], [14.84, 11.99, 2.62], [11.73, 1.82, 10.38], [13.9, 12.72, 6.03], [12.66, 12.91, 1.25], [10.94, 12.15, 12.28], [1.58, 8.1, 3.73], [9.15, 5.87, 0.4], [11.18, 10.37, 1.27], [2.7, 5.73, 5.22], [8.13, 4.98, 8.31], [14.66, 7.77, 10.57], [7.28, 7.02, 4.75], [6.27, 4.39, 11.9], [4.4, 3.72, 6.49], [2.28, 10.91, 11.93], [2.93, 5.27, 9.43], [8.22, 10.24, 11.51], [10.92, 9.8, 6.12], [8.29, 1.28, 1.56], [14.43, 0.32, 0.94], [14.24, 14.68, 13.45], [8.21, 6.23, 10.81], [10.0, 0.49, 3.68], [6.21, 8.6, 10.13], [7.7, 12.36, 2.29], [10.18, 4.2, 13.4], [5.08, 6.12, 13.68], [2.55, 1.75, 5.42], [2.03, 11.82, 9.27], [14.18, 1.3, 4.37], [12.0, 9.18, 14.09], [10.57, 12.5, 5.28], [4.79, 10.79, 8.81], [3.34, 13.06, 2.5], [8.83, 8.11, 2.55], [13.3, 14.63, 7.97], [12.52, 10.95, 10.33], [10.35, 8.74, 10.03], [2.68, 7.42, 7.45], [4.06, 10.57, 1.19], [14.26, 3.17, 14.95], [1.38, 13.32, 6.38], [5.95, 14.45, 2.24], [14.35, 13.3, 10.16], [3.55, 2.78, 11.06], [6.63, 9.28, 0.07], [0.12, 4.64, 9.44], [2.12, 8.23, 11.12], [10.42, 13.32, 7.98], [12.97, 8.96, 3.27], [14.59, 1.95, 12.14], [6.52, 2.97, 3.46], [11.51, 2.34, 14.86], [1.8, 0.56, 10.72], [14.47, 10.57, 13.79], [5.84, 6.32, 7.48], [3.27, 1.48, 2.76], [5.73, 4.67, 1.19], [8.46, 4.49, 4.8], [2.23, 13.82, 15.17], [9.67, 14.39, 14.8], [5.36, 1.74, 8.92]]}}, "density": {"method": "The volume that VASP's r²SCAN+rVV10 gave after the learned potential's quench.", "known_error": "It was about 4% under the measured density in 32 chalcogenide glasses and films.", "g_per_cm3": 5.67}, "thermal_conductivity": {"method": "Calculated by the harmonic theory of Allen and Feldman, in r²SCAN+rVV10 without spin, by our plane-wave PAW DFT code. That relaxed the cell's atoms again at its volume, to 0.003 eV/Å, and found its force constants by perturbation theory, at 300 eV and Γ. They were interpolated to 4×4×4 wavevectors. The long-ranged forces of the Born charges are left out in this cell, where the filled and empty levels at that k-point, which may be a defect's, lie within 0.5 eV, and the levels there are smeared by 0.05 eV. A mode's diffusivity sums its couplings to the others by the heat flux, and we gave that sum's delta function a Gaussian's standard deviation of 0.26 meV, which is four spacings of the lower half of the modes. The modes have Bose–Einstein statistics, and the structure is frozen at every temperature. Anharmonicity, the long free paths of sound waves, any electrons' heat and a film's interfaces are left out.", "known_error": "It usually reads low, and it failed its check on changes. For about 35 chalcogenide glasses and films at room temperature, it gave a median of about 0.75 of the measured value, and 0.6 to 1.15 for eight in ten. Most bulk selenides read about 0.7, as did Ge₂Sb₂Te₅, the best-measured film, while one laboratory's films and two Te-rich glasses mostly read high. It followed the changes among bulk Ge–Ga–Se glasses, but among like tellurides it did worse than assuming none. Other temperatures are unchecked, and many such glasses soften or crystallise below 600 K.", "cautions": ["Some of these results are doubtful; see the notes after them."], "at_300_k_w_per_m_k": 0.153, "along_x_y_and_z_at_300_k_w_per_m_k": [0.165, 0.147, 0.148], "by_temperature_w_per_m_k": {"100 K": 0.145, "150 K": 0.15, "200 K": 0.152, "250 K": 0.153, "300 K": 0.153, "400 K": 0.154, "500 K": 0.154, "600 K": 0.154}, "notes_on_the_results": {"cautions": ["In this cell, some interpolated modes away from Γ are imaginary, and are left out.", "In this cell, halving or doubling the Gaussian changes the value at 300 K by 12%.", "In this cell, halving or doubling the Gaussian changes the value at 100 K by 13%."]}}, "notes_on_the_results": {"remarks": ["1 of the 6 melts showed Bragg peaks at first, and ended amorphous only when cooled again, faster."]}, "run_times": ["r²SCAN+rVV10 relaxation, perturbation theory and Allen–Feldman sums in our DFT code (100 atoms): 3,390 s on 16 vCPUs (AMD EPYC)."]}